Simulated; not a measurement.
{"material": "Al0.67Sc0.33N with Y on 16.7% of the cation sites, as a (0001) film at -3% biaxial strain", "series": ["Wurtzites with 8 Y on cation sites, in a cell of 48 formula units, as a film at -3% strain: the host changes", "Al0.67Sc0.33N with 8 X on cation sites, in a cell of 48 formula units, as a film at -3% strain: the element X changes", "Al0.67Sc0.33N with n Y on cation sites, in a cell of 48 formula units, as a film at -3% strain: the number n changes", "Al0.67Sc0.33N with 8 Y on cation sites, in a cell of 48 formula units, as a film: the strain changes"], "method": "Plane-wave PAW DFT in our DFT code, with static nuclei, in a neutral periodic cell of 48 formula units, Al24Sc16Y8N48. Structures were searched with the learned potential PET-MAD, which also proposed the steps, and relaxed on r²SCAN+rVV10's forces at the k-point (¼, ¼, ¼). Values in r²SCAN, PBEsol and LDA are each relaxed again in that functional, on its own lattice, and HSE06's are single points on the r²SCAN+rVV10 structures. Energies, gaps and charges are taken on four k-points that include Γ, after a search for lower electronic states, which also tries spin in the main method, and in the others if the gap is narrow. A gap is between the last filled and the first empty level there, a defect's included. The smooth cutoff is centred at 570 eV, or 510 eV in HSE06. The film is a bulk cell with no surfaces, whose plane is held at this strain from the same composition's stress-free wurtzite phase (positive is tensile). Its height is free. The cations are in one fixed quasi-random arrangement. Coordinations are Hoppe's effective ones, with their weighted bond lengths. The layered structure is the wurtzite's own cell, relaxed with each column's mean buckling held at zero, so it needn't be a minimum. Two cells' levels are lined up by the mean electrostatic potential at their N atoms. There is no vibrational, surface or interface energy.", "known_errors": ["The checks against measurements give mean differences, for r²SCAN+rVV10 unless another method is named. Our marks were set beforehand. A value's is in brackets, and changes between compositions or stresses have to be within 50% of their size, with 80% going the right way.", "The lattice constant a, against AlScN and GaScN films: 0.8% off on 13 values (mark 1%); the changes are 31% off; 9 of 9 go the right way. This met our marks.", "The ratio c/a, against AlScN, AlBN, GaScN and ZnMgO films: 0.9% off on 20 values (mark 1.5%); the changes are 33% off; 12 of 12 go the right way. This met our marks.", "The HSE06 gap, against AlScN, AlBN, AlYN and ZnMgO films: 12% off on 13 values (mark 10%); the changes are 39% off; 7 of 8 go the right way. This missed our marks.", "The dopant's share past which rock salt is lower than wurtzite, against where it first appears in films: 33% off on 4 values (mark 25%). This missed our marks. It's 49% against 35 to 40% in AlScN, 37% against 58% in ZnMgO, and 19% against 30% in AlCrN.", "Other dopants weren't checked, nor the effects of vacancies or strain.", "VASP's r²SCAN+rVV10 differs by 1% on 7 energies (of 339 meV per formula unit on average).", "In undoped crystals, on 33 energies (of 350 meV per formula unit on average), the differences from the RPA are 3% for r²SCAN+rVV10, 5% for r²SCAN, 9% for PBEsol, 6% for LDA and 4% for HSE06.", "A doped cell's stress-free phases are searched twice, the second time harder. So a lower form may remain.", "Another quasi-random arrangement of the dopants changed 36 energies between phases by 5% on average, and 27 meV per formula unit at most."], "changes": {"from": "Al0.67Sc0.33N with Y on 16.7% of the cation sites, as a (0001) film at 0% biaxial strain", "the wurtzite phase's gap, in eV": {"r²SCAN+rVV10": 0.13, "r²SCAN": 0.11, "PBEsol": 0.2, "LDA": 0.28, "HSE06": 0.14, "methods_agree_on_the_sign": "yes"}, "the wurtzite phase's last filled and first empty levels, in eV": {"HSE06": [-0.06, 0.08]}}, "phases": {"wurtzite": {"search": "PET-MAD relaxed 17 starts, of which 17 kept this phase, and r²SCAN+rVV10 refined 1.", "r²SCAN+rVV10": {"a_A": 3.302, "c_A": 5.224, "c_over_a": 1.582, "mean_u": 0.3889, "least_and_most_buckling_of_a_column_A": [0.35, 0.75], "volume_per_cation_site_A3": 24.66, "by_element": {"Al": {"coordination": 4.0, "bond_A": 1.903, "bader_charge_e": 2.49}, "Sc": {"coordination": 4.0, "bond_A": 2.077, "bader_charge_e": 1.87}, "Y": {"coordination": 4.0, "bond_A": 2.206, "bader_charge_e": 1.95}, "N": {"coordination": 3.6, "bond_A": 1.973, "bader_charge_e": -2.19}}, "mean_stress_in_the_plane_GPa": -6.8}, "r²SCAN": {"a_A": 3.302, "c_A": 5.247}, "PBEsol": {"a_A": 3.31, "c_A": 5.194}, "LDA": {"a_A": 3.29, "c_A": 5.131}, "gap_eV": {"r²SCAN+rVV10": 3.25, "r²SCAN": 3.28, "PBEsol": 2.84, "LDA": 2.81, "HSE06": 4.11}}, "layered hexagonal (held flat)": {"not_found": "In r²SCAN+rVV10 it distorted past our own limit of 0.40 Å rms. It ended 0.46 Å rms from that lattice's sites. That end lies at +328.6 meV per formula unit from the wurtzite phase."}}, "r²SCAN+rVV10_structure_of_the_wurtzite_phase": {"cell_A": [[9.906, 0.0, 0.0], [0.0, 11.438, 0.0], [0.0, 0.0, 10.449]], "fractional_positions": {"Al": "0.0005 0.0087 0.0029; 0.1641 0.2377 0.0139; 0.9921 0.1556 0.2461; 0.9941 0.0074 0.4977; 0.9970 0.1527 0.7527; 0.1610 0.9293 0.2519; 0.0063 0.5063 0.5095; 0.0016 0.6760 0.7614; 0.1593 0.9237 0.7531; 0.3435 0.1629 0.2549; 0.5060 0.4068 0.2640; 0.5139 0.2510 0.4930; 0.3412 0.4962 0.0183; 0.4954 0.7530 0.0074; 0.5045 0.9219 0.2516; 0.4945 0.7517 0.4977; 0.4903 0.9155 0.7539; 0.8393 0.2394 0.9994; 0.6677 0.1686 0.2441; 0.8327 0.2428 0.4989; 0.6711 0.1561 0.7554; 0.8309 0.9319 0.2496; 0.6643 0.4951 0.5016; 0.8424 0.9250 0.7614", "Sc": "0.1707 0.4089 0.2295; 0.9979 0.4912 0.0014; 0.1689 0.7590 0.9826; 0.1651 0.7613 0.5150; 0.3247 0.9965 0.0098; 0.4930 0.2491 0.9991; 0.3363 0.9931 0.4837; 0.3316 0.1564 0.7443; 0.4982 0.4056 0.7299; 0.3358 0.6807 0.2383; 0.3356 0.5089 0.4795; 0.3370 0.6694 0.7536; 0.6625 0.0004 0.9869; 0.8330 0.3977 0.2683; 0.8338 0.7642 0.0032; 0.6562 0.6677 0.2497", "Y": "0.1635 0.2467 0.4831; 0.1764 0.4150 0.7690; 0.0049 0.6727 0.2463; 0.6653 0.0170 0.5066; 0.8414 0.3999 0.7258; 0.6637 0.4896 0.0025; 0.8288 0.7573 0.5008; 0.6622 0.6762 0.7511", "N": "0.9984 0.0007 0.1858; 0.1669 0.2247 0.2029; 0.9762 0.1599 0.4267; 0.1544 0.4311 0.4327; 0.0002 0.9982 0.6860; 0.1497 0.2362 0.6961; 0.0024 0.1664 0.9417; 0.1815 0.4044 0.9929; 0.9888 0.4885 0.1933; 0.1748 0.7795 0.1795; 0.0091 0.6604 0.4554; 0.1475 0.9296 0.4335; 0.0108 0.5237 0.6941; 0.1600 0.7606 0.7226; 0.9969 0.6647 0.9470; 0.1507 0.9338 0.9326; 0.3360 0.0022 0.2151; 0.5000 0.2493 0.1990; 0.3629 0.1669 0.4364; 0.5107 0.4087 0.4475; 0.3274 0.9860 0.6904; 0.5182 0.2276 0.6767; 0.3200 0.1654 0.9452; 0.4743 0.4144 0.9286; 0.3568 0.4968 0.2027; 0.5006 0.7710 0.1843; 0.3337 0.6857 0.4393; 0.5073 0.9021 0.4300; 0.3392 0.5063 0.6753; 0.4874 0.7693 0.6766; 0.3452 0.6549 0.9609; 0.4848 0.9029 0.9344; 0.6620 0.0075 0.1983; 0.8345 0.2306 0.1802; 0.6740 0.1951 0.4213; 0.8412 0.4144 0.4776; 0.6635 0.9906 0.7278; 0.8318 0.2076 0.6770; 0.6740 0.1751 0.9348; 0.8429 0.3927 0.9391; 0.6630 0.4858 0.2147; 0.8205 0.7716 0.2067; 0.6433 0.6539 0.4542; 0.8441 0.9348 0.4293; 0.6614 0.4967 0.6842; 0.8524 0.7674 0.7162; 0.6571 0.6788 0.9655; 0.8472 0.9345 0.9411"}}, "run_times": ["one phase's search with PET-MAD, and its r²SCAN+rVV10 relaxations in our DFT code, 2 runs (96 atoms): 206 to 239 s each on 8 vCPUs (AMD EPYC).", "one phase's r²SCAN+rVV10 relaxations in our DFT code as a clamped film, with starts and steps from PET-MAD (96 atoms): 194 s on 8 vCPUs (AMD EPYC).", "one route's r²SCAN+rVV10 relaxations and elastic bands in our DFT code, with starts and steps from PET-MAD (96 atoms): 1,376 s on 8 vCPUs (AMD EPYC 9755).", "r²SCAN+rVV10 single points in our DFT code, with a search for lower electronic states and Bader charges (96 atoms): 561 s on 8 vCPUs (AMD EPYC 9755).", "the phases, bands and saddle relaxed again in r²SCAN, in our DFT code, with steps from PET-MAD (96 atoms): 699 s on 8 vCPUs (AMD EPYC 9755).", "r²SCAN single points in our DFT code, with a search for lower electronic states (96 atoms): 255 s on 8 vCPUs (AMD EPYC 9755).", "the phases, bands and saddle relaxed again in PBEsol, in our DFT code, with steps from PET-MAD (96 atoms): 600 s on 8 vCPUs (AMD EPYC 9755).", "PBEsol single points in our DFT code, with a search for lower electronic states (96 atoms): 44 s on 8 vCPUs (AMD EPYC 9755).", "the phases, bands and saddle relaxed again in LDA, in our DFT code, with steps from PET-MAD (96 atoms): 631 s on 8 vCPUs (AMD EPYC 9755).", "LDA single points in our DFT code, with a search for lower electronic states (96 atoms): 35 s on 8 vCPUs (AMD EPYC 9755).", "HSE06 single points in our DFT code, with a search for lower electronic states (96 atoms): 38 s on one H100."]}